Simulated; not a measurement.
{"material": "TiO2: its faces' surface energies, its particles' shapes, and the sizes at which its phases cross", "method": "Worked out from our plane-wave PAW calculations of free films in VASP 6.6.1, whose r²SCAN+rVV10 structures were searched with the learned potential PET-MAD. The other functionals are single points on those. One-shot HSE06 is HSE06's energy and levels on r²SCAN+rVV10's orbitals, without self-consistency. A face's surface energy is the mean of its film's two sides, from the thickest film over 1.15 nm that kept its phase, and the lowest of its endings and cells, of which a larger bare one has to gain 0.025 J/m². A polar face counts only with ions that cancel most of its bound charge. A film's energy is its crystal's plus twice its lowest face's, and a particle's is its crystal's plus that of its Wulff shape over the listed faces alone. Phases are compared at equal numbers of cations, and a size is the thickness, or the diameter of a sphere, at the rutile (P4₂/mnm) phase's density. This leaves out edges, surface stress, vibrations, strain, substrates and grain boundaries, and is only rough under about 2 nm. Water's chemical potential is counted from a free molecule's energy at 0 K, and is more negative when it's hotter or drier. 114 of the 114 planned films had ended, and a face isn't listed if all its films left their phase or lost their gap, or if it's polar and none has such ions. A film that is held by symmetry leaves its phase when let go. A method that lacks any face gives no crossing.", "known_errors": ["r²SCAN+rVV10's bare surface energies, as means over Wulff shapes, against 17 measured on oxides, nearly all by calorimetry on powders: 28% off on average (our mark is 25%), and 7 are too large in size; the changes between them are 79% off (mark 50%), and 37 of 49 go the right way. This missed our marks. The measurements disagree too: monoclinic ZrO2 has 3.45 J/m² by its heat of solution (Radha et al., 2009), and 1.93 by that of adsorbing water (Drazin and Castro, 2015).", "r²SCAN+rVV10's shifts of the outer atoms, against 18 from diffraction on TiO2, Al2O3, MgO and ZnO: 64% off on average (our mark is 40%), and 12 are too large in size; 16 of 18 have the right sign. This missed our marks.", "r²SCAN+rVV10's adsorption energies of water, with no vibrations, against 10 heats measured on oxides' powders: 39% off on average (our mark is 25%), and 10 are too large in size; the changes between them are 59% off (mark 50%), and 26 of 33 go the right way. This missed our marks.", "r²SCAN+rVV10's adsorption energies of water and ammonia, with no vibrations, against 6 from thermal desorption off single faces of TiO2 and MgO: 24% off on average (our mark is 25%), and 5 are too large in size; the changes between them are 40% off (mark 50%), and 6 of 6 go the right way. This met our marks.", "r²SCAN+rVV10's surface energies with water, against 7 measured on powders: 62% off on average (our mark is 25%), and 0 are too large in size; the changes between them are 92% off (mark 50%), and 13 of 17 go the right way. This missed our marks.", "r²SCAN+rVV10's crossing sizes for bare spheres, from each phase's mean surface energy and with no allowance for its own shape or density, against the 3 under which HfO2 and ZrO2 are found tetragonal and TiO2 as anatase: HfO2 0.5 nm against 3.7 nm; ZrO2 has the same phase lower at every size, against 24 nm; TiO2 has the same phase lower at every size, against 13 nm (our mark is twofold). This missed our marks.", "A search with twice the effort, from another seed, found a lower form, by over 0.02 J/m², in 0 of 40 bare films that keep their phase. The largest gain was 0.00 J/m², or 0% of their mean surface energy.", "The records give the forms so found, but a film with no such start may have missed as much.", "In PBEsol, Quantum ESPRESSO's energies for each area differ from VASP's by 1.1% on average, in 82 of our bare films.", "On average over the 83 of our bare TiO2 films that had both, one-shot HSE06 differs from self-consistent HSE06 by 1.2% in the energy for each area, -0.04 eV (-0.4%) in the ionisation energy and +0.40 eV (+10.1%) in the gap.", "All these functionals put the anatase, brookite and α-PbO₂-type crystals under rutile, but calorimetry has the first two 27 and 7 meV per cation over it (Ranade et al., 2002), so comparisons of TiO2's phases are biased against rutile.", "A search with twice the effort, from another seed, found a lower form, by over 0.02 J/m², in 3 of 34 films with an ending or moved ions that keep their phase. The largest gain was 0.09 J/m², or 8% of their mean surface energy.", "The records give the forms so found, but a film with no such start may have missed as much.", "r²SCAN+rVV10 puts the α-PbO₂-type (Pbcn), anatase (I4₁/amd) and brookite (Pbca) crystals under the rutile (P4₂/mnm) one, which is the phase found at room conditions, so the crossings between them are probably wrong."], "crystals": {"rutile (P4₂/mnm)": {"energy_over_rutile (P4₂/mnm)_meV_per_cation": {"r²SCAN+rVV10": 0.0, "r²SCAN": 0.0, "PBEsol": 0.0, "LDA": 0.0, "one-shot HSE06": 0.0}, "r²SCAN+rVV10_volume_per_cation_A3": 31.0}, "α-PbO₂-type (Pbcn)": {"energy_over_rutile (P4₂/mnm)_meV_per_cation": {"r²SCAN+rVV10": -26.6, "r²SCAN": -19.5, "PBEsol": -23.0, "LDA": -28.2, "one-shot HSE06": -8.7}, "r²SCAN+rVV10_volume_per_cation_A3": 30.44}, "anatase (I4₁/amd)": {"energy_over_rutile (P4₂/mnm)_meV_per_cation": {"r²SCAN+rVV10": -4.3, "r²SCAN": -42.5, "PBEsol": -63.4, "LDA": -35.8, "one-shot HSE06": -90.5}, "r²SCAN+rVV10_volume_per_cation_A3": 33.95}, "brookite (Pbca)": {"energy_over_rutile (P4₂/mnm)_meV_per_cation": {"r²SCAN+rVV10": -15.8, "r²SCAN": -28.7, "PBEsol": -41.9, "LDA": -31.7, "one-shot HSE06": -42.7}, "r²SCAN+rVV10_volume_per_cation_A3": 31.94}}, "bare": {"r²SCAN+rVV10_faces": {"rutile (P4₂/mnm)": {"(110)": {"J_per_m2": 0.89, "layers": 8, "percent_of_the_particle's_area": 62}, "(101)": {"J_per_m2": 1.47, "layers": 10, "percent_of_the_particle's_area": 32}, "(100)": {"J_per_m2": 1.17, "layers": 10, "percent_of_the_particle's_area": 6}, "(001)": {"J_per_m2": 1.71, "layers": 16, "percent_of_the_particle's_area": 0}}, "α-PbO₂-type (Pbcn)": {"(110)": {"J_per_m2": 1.41, "layers": 6, "percent_of_the_particle's_area": 66}, "(001)": {"J_per_m2": 1.55, "layers": 10, "percent_of_the_particle's_area": 31}, "(100)": {"J_per_m2": 1.73, "layers": 10, "percent_of_the_particle's_area": 3}}, "anatase (I4₁/amd)": {"(101)": {"J_per_m2": 0.86, "layers": 6, "percent_of_the_particle's_area": 93}, "(001)": {"J_per_m2": 1.36, "layers": 10, "percent_of_the_particle's_area": 7}, "(112)": {"J_per_m2": 1.18, "layers": 10, "percent_of_the_particle's_area": 0}, "(100)": {"J_per_m2": 0.98, "layers": 12, "percent_of_the_particle's_area": 0}, "(110)": {"J_per_m2": 1.52, "layers": 18, "percent_of_the_particle's_area": 0}}, "brookite (Pbca)": {"(210)": {"J_per_m2": 1.13, "layers": 6, "percent_of_the_particle's_area": 33}, "(111)": {"J_per_m2": 1.22, "layers": 6, "percent_of_the_particle's_area": 48}, "(001)": {"J_per_m2": 1.31, "layers": 10, "percent_of_the_particle's_area": 8}, "(010)": {"J_per_m2": 1.28, "layers": 8, "percent_of_the_particle's_area": 6}, "(100)": {"J_per_m2": 1.37, "layers": 10, "percent_of_the_particle's_area": 4}}}, "against_the_rutile (P4₂/mnm)_phase": {"α-PbO₂-type (Pbcn)": {"films": {"r²SCAN+rVV10": "lower over 7.6 nm", "r²SCAN": "lower over 11 nm", "PBEsol": "lower over 8 nm", "LDA": "lower over 5.1 nm", "one-shot HSE06": "lower over 23 nm"}, "particles": {"r²SCAN+rVV10": "lower over 23 nm", "r²SCAN": "lower over 32 nm", "PBEsol": "lower over 24 nm", "LDA": "lower over 16 nm", "one-shot HSE06": "lower over 67 nm"}}, "anatase (I4₁/amd)": {"films": {"r²SCAN+rVV10": "lower at every size", "r²SCAN": "lower at every size over 0.5 nm", "PBEsol": "lower at every size over 0.5 nm", "LDA": "lower at every size", "one-shot HSE06": "lower at every size over 0.5 nm"}, "particles": {"r²SCAN+rVV10": "lower at every size", "r²SCAN": "lower at every size", "PBEsol": "lower at every size", "LDA": "lower at every size", "one-shot HSE06": "lower at every size"}}, "brookite (Pbca)": {"films": {"r²SCAN+rVV10": "lower over 5.9 nm", "r²SCAN": "lower over 3.8 nm", "PBEsol": "lower over 2.3 nm", "LDA": "lower over 1.9 nm", "one-shot HSE06": "lower over 2.5 nm"}, "particles": {"r²SCAN+rVV10": "lower over 5.7 nm", "r²SCAN": "lower over 4.7 nm", "PBEsol": "lower over 2.6 nm", "LDA": "lower over 1.1 nm", "one-shot HSE06": "lower over 3.1 nm"}}}}, "with water at a chemical potential of −1.5 eV": {"r²SCAN+rVV10_faces": {"rutile (P4₂/mnm)": {"(110)": {"J_per_m2": 0.89, "layers": 8, "H2O_per_nm2": 0.0, "percent_of_the_particle's_area": 62}, "(101)": {"J_per_m2": 1.44, "layers": 6, "H2O_per_nm2": 2.0, "percent_of_the_particle's_area": 32, "cell": "2×1"}, "(100)": {"J_per_m2": 1.17, "layers": 10, "H2O_per_nm2": 0.0, "percent_of_the_particle's_area": 6}, "(001)": {"J_per_m2": 1.61, "layers": 10, "H2O_per_nm2": 4.8, "percent_of_the_particle's_area": 1, "cell": "2×2"}}, "α-PbO₂-type (Pbcn)": {"(110)": {"J_per_m2": 1.32, "layers": 4, "H2O_per_nm2": 5.7, "percent_of_the_particle's_area": 62}, "(001)": {"J_per_m2": 1.55, "layers": 10, "H2O_per_nm2": 0.0, "percent_of_the_particle's_area": 30}, "(100)": {"J_per_m2": 1.48, "layers": 6, "H2O_per_nm2": 3.7, "percent_of_the_particle's_area": 8, "grooved_or_stepped": true}}, "anatase (I4₁/amd)": {"(101)": {"J_per_m2": 0.86, "layers": 6, "H2O_per_nm2": 0.0, "percent_of_the_particle's_area": 93}, "(001)": {"J_per_m2": 1.36, "layers": 10, "H2O_per_nm2": 0.0, "percent_of_the_particle's_area": 7}, "(112)": {"J_per_m2": 1.18, "layers": 10, "H2O_per_nm2": 0.0, "percent_of_the_particle's_area": 0}, "(100)": {"J_per_m2": 0.98, "layers": 12, "H2O_per_nm2": 0.0, "percent_of_the_particle's_area": 0}, "(110)": {"J_per_m2": 1.43, "layers": 12, "H2O_per_nm2": 3.9, "percent_of_the_particle's_area": 0}}, "brookite (Pbca)": {"(210)": {"J_per_m2": 1.13, "layers": 6, "H2O_per_nm2": 0.0, "percent_of_the_particle's_area": 33}, "(111)": {"J_per_m2": 1.22, "layers": 6, "H2O_per_nm2": 0.0, "percent_of_the_particle's_area": 48}, "(001)": {"J_per_m2": 1.31, "layers": 10, "H2O_per_nm2": 0.0, "percent_of_the_particle's_area": 8}, "(010)": {"J_per_m2": 1.28, "layers": 8, "H2O_per_nm2": 0.0, "percent_of_the_particle's_area": 6}, "(100)": {"J_per_m2": 1.37, "layers": 10, "H2O_per_nm2": 0.0, "percent_of_the_particle's_area": 4}}}, "against_the_rutile (P4₂/mnm)_phase": {"α-PbO₂-type (Pbcn)": {"films": {"r²SCAN+rVV10": "lower over 6.3 nm", "r²SCAN": "lower over 11 nm", "PBEsol": "lower over 8 nm", "LDA": "lower over 2 nm", "one-shot HSE06": "lower over 23 nm"}, "particles": {"r²SCAN+rVV10": "lower over 20 nm", "r²SCAN": "lower over 31 nm", "PBEsol": "lower over 24 nm", "LDA": "lower over 9.3 nm", "one-shot HSE06": "lower over 66 nm"}}, "anatase (I4₁/amd)": {"films": {"r²SCAN+rVV10": "lower at every size", "r²SCAN": "lower at every size over 0.5 nm", "PBEsol": "lower at every size over 0.5 nm", "LDA": "lower at every size", "one-shot HSE06": "lower at every size over 0.5 nm"}, "particles": {"r²SCAN+rVV10": "lower at every size", "r²SCAN": "lower at every size", "PBEsol": "lower at every size", "LDA": "lower at every size", "one-shot HSE06": "lower at every size"}}, "brookite (Pbca)": {"films": {"r²SCAN+rVV10": "lower over 5.9 nm", "r²SCAN": "lower over 3.8 nm", "PBEsol": "lower over 2.3 nm", "LDA": "lower over 1.7 nm", "one-shot HSE06": "lower over 2.5 nm"}, "particles": {"r²SCAN+rVV10": "lower over 6.7 nm", "r²SCAN": "lower over 4.7 nm", "PBEsol": "lower over 2.6 nm", "LDA": "lower over 3.6 nm", "one-shot HSE06": "lower over 3.1 nm"}}}}, "with water at a chemical potential of −1.0 eV": {"r²SCAN+rVV10_faces": {"rutile (P4₂/mnm)": {"(110)": {"J_per_m2": 0.71, "layers": 4, "H2O_per_nm2": 5.2, "percent_of_the_particle's_area": 56, "cell": "2×1"}, "(101)": {"J_per_m2": 1.0, "layers": 6, "H2O_per_nm2": 6.0, "percent_of_the_particle's_area": 38, "cell": "2×1"}, "(100)": {"J_per_m2": 0.94, "layers": 6, "H2O_per_nm2": 5.5, "percent_of_the_particle's_area": 6, "cell": "2×2"}, "(001)": {"J_per_m2": 1.21, "layers": 10, "H2O_per_nm2": 9.5, "percent_of_the_particle's_area": 0, "cell": "2×2"}}, "α-PbO₂-type (Pbcn)": {"(110)": {"J_per_m2": 0.86, "layers": 4, "H2O_per_nm2": 5.7, "percent_of_the_particle's_area": 72}, "(001)": {"J_per_m2": 1.1, "layers": 6, "H2O_per_nm2": 10.0, "percent_of_the_particle's_area": 28, "cell": "2×1"}, "(100)": {"J_per_m2": 1.15, "layers": 6, "H2O_per_nm2": 11.2, "percent_of_the_particle's_area": 0, "grooved_or_stepped": true}}, "anatase (I4₁/amd)": {"(101)": {"J_per_m2": 0.83, "layers": 4, "H2O_per_nm2": 2.6, "percent_of_the_particle's_area": 29, "cell": "2×1"}, "(001)": {"J_per_m2": 1.08, "layers": 6, "H2O_per_nm2": 5.3, "percent_of_the_particle's_area": 7, "cell": "2×2"}, "(112)": {"J_per_m2": 0.8, "layers": 6, "H2O_per_nm2": 6.9, "percent_of_the_particle's_area": 61}, "(100)": {"J_per_m2": 0.87, "layers": 8, "H2O_per_nm2": 5.6, "percent_of_the_particle's_area": 3, "cell": "2×1"}, "(110)": {"J_per_m2": 1.12, "layers": 12, "H2O_per_nm2": 3.9, "percent_of_the_particle's_area": 0}}, "brookite (Pbca)": {"(210)": {"J_per_m2": 0.82, "layers": 4, "H2O_per_nm2": 5.5, "percent_of_the_particle's_area": 40}, "(111)": {"J_per_m2": 0.9, "layers": 4, "H2O_per_nm2": 5.4, "percent_of_the_particle's_area": 51}, "(001)": {"J_per_m2": 1.03, "layers": 6, "H2O_per_nm2": 6.0, "percent_of_the_particle's_area": 5}, "(010)": {"J_per_m2": 1.04, "layers": 6, "H2O_per_nm2": 4.3, "percent_of_the_particle's_area": 4}, "(100)": {"J_per_m2": 1.1, "layers": 6, "H2O_per_nm2": 3.6, "percent_of_the_particle's_area": 0}}}, "against_the_rutile (P4₂/mnm)_phase": {"α-PbO₂-type (Pbcn)": {"films": {"r²SCAN+rVV10": "lower over 2.1 nm", "r²SCAN": "lower over 3.1 nm", "PBEsol": "lower over 2.4 nm", "LDA": "lower over 1.3 nm", "one-shot HSE06": "lower over 14 nm"}, "particles": {"r²SCAN+rVV10": "lower over 9 nm", "r²SCAN": "lower over 12 nm", "PBEsol": "lower over 9.6 nm", "LDA": "lower over 5.9 nm", "one-shot HSE06": "lower over 42 nm"}}, "anatase (I4₁/amd)": {"films": {"r²SCAN+rVV10": "lower over 7.6 nm", "r²SCAN": "lower over 0.56 nm", "PBEsol": "lower at every size over 0.5 nm", "LDA": "lower at every size over 0.5 nm", "one-shot HSE06": "lower at every size over 0.5 nm"}, "particles": {"r²SCAN+rVV10": "lower over 3.9 nm", "r²SCAN": "lower over 0.57 nm", "PBEsol": "lower over 0.56 nm", "LDA": "lower over 1.1 nm", "one-shot HSE06": "lower at every size over 0.5 nm"}}, "brookite (Pbca)": {"films": {"r²SCAN+rVV10": "lower over 2.7 nm", "r²SCAN": "lower over 1.8 nm", "PBEsol": "lower over 1.1 nm", "LDA": "lower over 1.1 nm", "one-shot HSE06": "lower over 2.5 nm"}, "particles": {"r²SCAN+rVV10": "lower over 4.2 nm", "r²SCAN": "lower over 2.7 nm", "PBEsol": "lower over 2.3 nm", "LDA": "lower over 3.9 nm", "one-shot HSE06": "lower over 4 nm"}}}}}